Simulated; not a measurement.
{"formula": "Sr3Co2RuO9", "space_group": "P1", "property": "magnetic moments under pressure", "method": {"name": "r²SCAN+U (U = 2.3 eV on Co), from cells of slightly less and more volume with the shape and atoms relaxed, at 0 K", "program": "dft", "known_error": "In our tests of r²SCAN on three strongly magnetic metals, the net moment's fall with pressure was within 12% of the measured one in two of them, but three times too small in YFe₂, and in 29 crystals whose d ln m/d ln V was 1 or more, another meta-GGA found no magnetic order in half, and typically differed by a factor of two in the rest."}, "notes": ["The remaining notes are on the crystal's structure and ground state.", "r²SCAN+U can choose the wrong magnetic order, or give one to a crystal that really has none.", "With a U, an order of the d orbitals can distort a crystal far more than it really does."], "caution": "The crystal's structure or ground state is in some doubt; see the notes after the results.", "values": {"log_moment_slope_with_log_volume": 0.33, "hydrostatic_bulk_modulus_GPa": 148}, "structure": {"cell": {"a": 5.495, "b": 5.537, "c": 6.772, "alpha": 89.12, "beta": 89.86, "gamma": 60.43}, "sites": [["Sr", "1a", 0, 0, 0], ["Sr", "1a", 0.3305, 0.3374, 0.6528], ["Sr", "1a", 0.663, 0.6672, 0.3269], ["Co", "1a", 0.3326, 0.3336, 0.1755], ["Co", "1a", 0.9978, 0.0001, 0.4798], ["Ru", "1a", 0.669, 0.6702, 0.8269], ["O", "1a", 0.0054, 0.4955, 0.9828], ["O", "1a", 0.1405, 0.1714, 0.3241], ["O", "1a", 0.1518, 0.6654, 0.3253], ["O", "1a", 0.3468, 0.8389, 0.6606], ["O", "1a", 0.5051, 0.9897, 0.9883], ["O", "1a", 0.5071, 0.505, 0.9888], ["O", "1a", 0.6491, 0.1584, 0.3239], ["O", "1a", 0.8232, 0.3566, 0.6593], ["O", "1a", 0.8388, 0.8448, 0.6704]], "relaxed_in": "r²SCAN+U (U = 2.3 eV on Co)", "starting_structure": "a calculated one from the Alexandria database"}, "ground_state": {"method": "r²SCAN+U", "program": "dft", "energy_above_hull_meV_per_atom": 26, "magnetic_order": "ferrimagnetic", "kind_of_order_is_decided_in_this_method": false}, "notes_on_the_results": {"notes": ["With 2% less and more volume (steps of 0.02 in ln V), and the shape and atoms relaxed, in the same magnetic order, the pressure changes by +3.13 and −2.78 GPa, which is a bulk modulus of 148 GPa. Each 1% of volume changes a by 0.26%, b by 0.38% and c by 0.35%, and the angles too.", "The integral of the spin density's size, which is 0.58 μB per atom, changes by −0.68% when squeezed and by +0.63% when stretched, so d ln m/d ln V is 0.33. The net moment doesn't change.", "The remaining notes are on the crystal's structure and ground state.", "The crystal's structure is within 0.1 Å of space group C2.", "The crystal's relaxation began in space group P-3m1 with 15 atoms in the primitive cell, and didn't keep that symmetry.", "The magnetic order is undecided, since the lowest states are too close to rank with confidence.", "The ground state's Fermi level lies about 0.2 eV below a gap of about 0.4 eV, with 1 hole between them for every 15 atoms.", "The crystal comes out as a metal with its U, which suits insulators: a U favours moments, and an order of charges or orbitals that would open a gap can be missed.", "The ground state leaves out spin–orbit coupling, which is strong on Ru, and can change or remove the moments, and with them the order and any gap."]}, "run_times": {"this_property": ["r²SCAN+U relaxation in a fixed cell, 11 runs (15 atoms, 540 k-points, spin-polarised): from 3.3 min (2 steps) to 13 min (6 steps) on 16 vCPUs (Intel Xeon), summing to 93 min."]}}